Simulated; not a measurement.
{"formula": "LaCu2Zn", "space_group": "P6_3/mmc", "property": "optical response and colour of a metal", "method": {"name": "r²SCAN", "program": "dft", "known_error": "In our tests on 21 metals, its reflectance near 633 nm missed the measured one by 4 percentage points in the median, but by 19 to 28 in copper, TiN and AuAl₂, and in an earlier test by 38 in VN."}, "notes": ["The spectrum is that of independent particles, without local fields or spin–orbit coupling. The free electrons' damping isn't calculated, but taken as 0.1 eV. The transitions between bands are smeared by 0.1 eV, and their lifetimes, which would smooth peaks and dips, are left out.", "A reflectance is a flat surface's at normal incidence, and the colour is that of its mirror reflection in daylight. They and ε are means over polarisations. The film is free-standing and has that mean ε, and the sunlight is AM1.5G. The sphere is far smaller than the wavelength, and a value for a range is a mean over photon energy.", "r²SCAN puts the filled d bands of Cu too high, so any transitions from them begin too low, in a true metal by some tenths of an eV. r²SCAN misplaces the f levels of La, so the transitions from or to them are unreliable.", "The lowest plasmon is taken as the first energy at which ε₁ rises through zero with an ε₂ under 2, or under 5 if that zero is sharp. The strongest peak of energy loss can lie far higher. Over 8 eV ε₁ often grazes zero, so the plasmon can be many eV wide, and another zero could have counted. Its energy hasn't been tested against measurement."], "structure": {"cell": {"a": 4.287, "c": 9.679}, "sites": [["La", "2c", "1/3", "2/3", 0.25], ["Cu", "4f", "1/3", "2/3", 0.5477], ["Zn", "2a", 0, 0, 0]], "relaxed_in": "r²SCAN", "starting_structure": "a calculated one from the Alexandria database"}, "values": {"unscreened_plasma_energy_of_free_electrons_eV": 4.83, "least_unscreened_plasma_energy_over_polarisations_eV": 3.1, "polarisation_of_plasmon_and_onset": "across c", "lowest_plasmon_eV": 11.92, "interband_onset_eV": null, "reflectance_percent": {"450 nm": 50, "550 nm": 57, "633 nm": 67, "650 nm": 69}, "permittivity_at_633_nm": {"ε1": -11, "ε2": 13}, "interband_ε2": {"0.5 eV": 66, "0.75 eV": 59, "1 eV": 23, "1.25 eV": 14, "1.5 eV": 23, "2 eV": 12, "3 eV": 7.8, "5 eV": 7.9}, "plasmonic_quality_−ε1/ε2_at_633_nm": 0.81, "colour_CIELAB": {"L*": 81, "a*": 0, "b*": 7, "C*": 7}, "sunlight_absorbed_by_an_opaque_piece_percent": 36, "daylight_through_a_10_nm_film_percent": 33, "width_of_hyperbolic_range_eV": 0.0, "absorption_of_a_small_sphere_in_water_um2_per_um3": {"400 to 700 nm": 25, "700 to 1350 nm": 5.3}, "mean_interband_ε2_from_800_to_2500_nm": 35}, "ground_state": {"method": "r²SCAN", "program": "dft", "energy_above_hull_meV_per_atom": 17, "magnetic_order": "none"}, "notes_on_the_results": {"notes": ["The free electrons' plasma energy is 4.83 eV (5.5 across c and 3.1 along c). The plasmon is given for light polarised across c, where the crystal conducts best. That polarisation's ε₁ first rises through zero at 3.99 eV, but with an ε₂ of 5.1 that is too damped to count as a plasmon. The lowest zero that is sharp, or has little loss, is the plasmon at 11.92 eV. By axis, the lowest plasmons are: none under 8 eV (a zero at 3.99 eV is too damped) across c and 5.94 eV (a zero at 0.33 eV is too damped) along c.", "Up to 8 eV, the mean ε₂ of the transitions between bands has local peaks of 24 at 1.6 eV and 8.6 at 4.9 eV. For light polarised across c, the ε₂ of the transitions between bands is already over 1 at 0.3 eV, the lowest energy that is looked at, so no onset is given. A clear window, in which it stays under 1 just above the plasmon, is looked for only where the plasmon lies under 5 eV.", "At 633 nm, depending on the polarisation, it reflects 69% across c and 64% along c, a contrast of 5 points.", "The absorption of a small sphere of it in water has no strong, clear peak between 0.5 and 5 eV, but rises to 65 μm² per μm³ by 5 eV. The sphere's plasmon needs ε₁ near −3.5 and a small ε₂.", "From 2.78 eV to 3.55 eV, ε₁ is negative for one polarisation and positive for another, and that is the widest of several such stretches. But to count as hyperbolic it has to be larger in size than ε₂ in both, and no such range is 0.05 eV wide. Within that stretch it comes nearest at 3.08 eV, where ε is −3.3 + 7.2i across c and 3.0 + 10i along c."]}, "run_times": {"this_property": ["r²SCAN single point with independent-particle optics (8 atoms, 500 k-points, 131 bands, k·p interpolation between the k-points): 68 s on 4 vCPUs (AMD EPYC)."]}}